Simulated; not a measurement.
{"material": "Ba(110) on Sc₂O₃(110) (bixbyite structure)", "family": "metal films on oxides and halides", "design": {"metal": "Ba(110)", "substrate": "Sc2O3(110)"}, "interface": "Ba(110) on Sc₂O₃(110) (bixbyite structure)", "metal_structure": "bcc", "model": "A clean film on a clean face, at 0 K. It is strained to a common cell with at least six of its atoms to a layer, and never to a smaller one or a multiple of that, even where the two lattices match, so it usually meets the face at many different sites. The work of adhesion is the work to part them, or twice the metal's surface energy if that is less. The contact angle follows from it by the Young–Dupré equation.", "method": "r²SCAN+rVV10 with PAW at 450 eV, in the DFT code. The learned potential PET-MAD searched for the face's reconstruction and the film's placing, and DFT relaxed the lowest that it found, with the ceramic's lower half held and the film's outer layers rigid. There is no dipole correction. Each material's crystal and surface energy, and an insulator's band edges, were calculated once beforehand, and aren't among this design's timed runs.", "check_against_measurements": {"summary": "The work of adhesion was compared with published wetting, mostly read at second hand (Harding 1970, Ogino 1973, Li 1992, Gladkikh 2015, and others). Nearly all is of liquid drops, whose works were divided by 0.78, the median ratio of the liquids' measured tensions to the calculated surface energies. On 46 pairs, changes were 0.73 J/m² off, against 0.84 for predicting none, but changes of substrate alone were no better than predicting none, and Fe, Co and Ni on silica came out about 1 J/m² too low. So the least change is supported only for a change of metal. A single contact angle, fitted to all pairs, does better, at 0.60. Pairs that reacted in the laboratory were left out, though some are allowed here, such as Ti on MgO. The angle was not scored, and the height and the barrier are unchecked. Three pairs that were found later, on Y₂O₃ and BaTiO₃, were missed by 0.4 to 0.6 J/m², and leave those figures nearly as they are. Only 16 of the listed crystals were compared, so the rest are unchecked, as are films of Sb, Bi and compounds.", "properties": {"work of adhesion": {"bar": "missed, with an error in a change of 0.73 J/m² where at most 0.45 was allowed, and 73% of signs right where 80% were needed", "least_change_taken_as_resolved": "0.8 J/m²"}}, "failed": {"a work of adhesion's change between two substrates": "an error in a change of 0.68 J/m², against a bar of 0.45 and 0.60 for predicting no change"}}, "caution": "Some of these results are doubtful; see the notes after them.", "work_of_adhesion_J_per_m2": 0.8, "work_to_part_J_per_m2": 0.95, "work_to_part_before_sides_relax_J_per_m2": 1.27, "work_to_part_by_PET_MAD_J_per_m2": 0.82, "contact_angle_degrees": 0, "metal_surface_energy_J_per_m2": 0.4, "ceramic_surface_energy_mean_of_both_faces_J_per_m2": 1.65, "first_layer_above_highest_ceramic_atom_angstrom": 2.25, "first_layer_to_nearest_ceramic_atom": {"Ba–Sc": {"least_angstrom": 3.43, "mean_angstrom": 3.64}, "Ba–O": {"least_angstrom": 2.55, "mean_angstrom": 2.79}}, "area_angstrom2": 136.2, "film_principal_strains": [0.0238, -0.0628], "angle_as_laid_between_film_shortest_in_plane_bond_and_face_shortest_repeat_degrees": 27.2, "k_mesh": [3, 2, 1], "electron_barrier_with_HSE06_edges_eV": 1.03, "ceramic_HSE06_gap_on_its_mesh_eV": 5.7, "barrier_range_over_the_middle_atoms_eV": 0.23, "barrier_definition": "The bulk's HSE06 conduction edge, lined up on the electrostatic potential at the slab's middle atoms, less the slab's r²SCAN+rVV10 Fermi level. The range is the span of those atoms' line-ups. That span is between single sites of a thin, relaxed slab, and isn't the mean's error. In 101 test designs the innermost atoms alone moved the mean by at most about 0.25 eV.", "bulk_HSE06_and_r2SCAN_edges_seconds_on_16_CPUs": 738, "structure_relaxed_by_PET_MAD": {"cell_angstrom": [[8.498, 0.0, 0.0], [2.833, 16.025, 0.0], [0.0, 0.0, 36.763]], "elements": ["Sc", "Sc", "O", "O", "O", "O", "O", "O", "Sc", "Sc", "Sc", "Sc", "O", "O", "O", "O", "O", "O", "Sc", "Sc", "O", "O", "Sc", "Sc", "O", "O", "O", "O", "Sc", "Sc", "Sc", "Sc", "O", "O", "O", "O", "Sc", "Sc", "O", "O", "Sc", "Sc", "O", "O", "O", "O", "O", "O", "Sc", "Sc", "Sc", "Sc", "O", "O", "O", "O", "O", "O", "Sc", "Sc", "O", "O", "Sc", "Sc", "O", "O", "O", "O", "Sc", "Sc", "Sc", "Sc", "O", "O", "O", "O", "Sc", "Sc", "O", "O", "Sc", "Sc", "O", "O", "O", "O", "O", "O", "Sc", "Sc", "Sc", "Sc", "O", "O", "O", "O", "O", "O", "Sc", "Sc", "O", "O", "Sc", "Sc", "O", "O", "O", "O", "Sc", "Sc", "Sc", "Sc", "O", "O", "O", "O", "Sc", "Sc", "O", "O", "Sc", "Sc", "O", "O", "O", "O", "O", "O", "Sc", "Sc", "Sc", "Sc", "O", "O", "O", "O", "O", "O", "Sc", "Sc", "O", "O", "Sc", "Sc", "O", "O", "O", "O", "Sc", "Sc", "Sc", "Sc", "O", "O", "O", "O", "Sc", "Sc", "O", "O", "Ba", "Ba", "Ba", "Ba", "Ba", "Ba", "Ba", "Ba", "Ba", "Ba", "Ba", "Ba", "Ba", "Ba", "Ba", "Ba", "Ba", "Ba", "Ba", "Ba", "Ba", "Ba", "Ba", "Ba", "Ba", "Ba", "Ba", "Ba", "Ba", "Ba", "Ba", "Ba"], "positions_angstrom": [[1.056, 5.086, 5.617], [6.721, 13.098, 5.617], [5.356, 1.201, 5.5], [2.523, 9.213, 5.5], [4.778, 6.732, 5.508], [10.444, 14.744, 5.508], [8.932, 7.026, 5.58], [6.099, 15.039, 5.58], [4.031, 2.662, 5.794], [9.697, 10.674, 5.794], [6.845, 6.725, 5.796], [4.013, 14.737, 5.796], [0.856, 0.672, 5.874], [6.522, 8.684, 5.874], [7.66, 4.728, 5.83], [4.827, 12.741, 5.83], [2.112, 3.327, 5.669], [7.778, 11.339, 5.669], [7.277, 0.722, 5.96], [4.444, 8.734, 5.96], [4.845, 3.979, 7.0], [10.511, 11.991, 7.0], [1.596, 7.855, 7.01], [7.261, 15.867, 7.01], [2.138, 5.746, 7.156], [7.804, 13.758, 7.156], [7.808, 2.316, 7.304], [4.976, 10.328, 7.304], [4.238, 5.977, 7.326], [9.903, 13.99, 7.326], [1.361, 2.012, 7.245], [7.027, 10.024, 7.245], [3.474, 1.665, 7.42], [9.14, 9.677, 7.42], [6.303, 6.198, 7.683], [3.47, 14.211, 7.683], [6.873, 4.112, 7.621], [4.04, 12.124, 7.621], [3.655, 7.965, 7.674], [9.321, 15.977, 7.674], [4.021, 3.147, 8.888], [9.687, 11.16, 8.888], [0.818, 0.73, 8.933], [6.483, 8.743, 8.933], [9.319, 7.304, 8.915], [6.487, 15.316, 8.915], [1.894, 3.238, 8.996], [7.559, 11.25, 8.996], [1.614, 5.288, 9.134], [7.28, 13.3, 9.134], [7.296, 1.279, 9.107], [4.464, 9.291, 9.107], [8.089, 4.862, 9.195], [5.256, 12.874, 9.195], [3.776, 5.174, 9.267], [9.442, 13.186, 9.267], [6.062, 3.002, 9.269], [3.229, 11.015, 9.269], [7.292, 6.878, 9.362], [4.459, 14.89, 9.362], [6.336, 0.096, 10.507], [3.503, 8.108, 10.507], [1.61, 1.864, 10.559], [7.275, 9.876, 10.559], [3.761, 2.042, 10.587], [9.427, 10.054, 10.587], [6.078, 5.863, 10.77], [3.245, 13.876, 10.77], [7.081, 16.023, 10.808], [9.914, 8.01, 10.808], [7.076, 4.009, 10.836], [4.243, 12.021, 10.836], [8.086, 2.149, 10.91], [5.254, 10.161, 10.91], [1.897, 5.97, 11.083], [7.562, 13.982, 11.083], [4.046, 6.153, 11.085], [9.712, 14.165, 11.085], [7.829, 7.912, 11.157], [4.996, 15.924, 11.157], [6.891, 1.152, 12.295], [4.056, 9.158, 12.298], [8.076, 4.996, 12.454], [5.243, 13.002, 12.457], [1.902, 2.822, 12.43], [7.56, 10.832, 12.44], [6.079, 3.136, 12.511], [3.239, 11.145, 12.503], [6.888, 6.724, 12.546], [4.056, 14.739, 12.547], [4.049, 2.732, 12.548], [9.709, 10.732, 12.553], [3.764, 4.786, 12.705], [9.423, 12.792, 12.702], [4.848, 0.74, 12.738], [2.011, 8.747, 12.746], [4.852, 7.291, 12.764], [10.515, 15.302, 12.761], [1.618, 4.875, 12.795], [7.278, 12.882, 12.786], [4.894, 15.996, 14.035], [7.723, 7.98, 14.044], [7.259, 3.863, 14.053], [4.407, 11.865, 14.044], [7.83, 1.784, 14.087], [4.984, 9.791, 14.099], [2.142, 6.329, 14.268], [7.795, 14.343, 14.254], [1.429, 1.989, 14.256], [7.08, 9.985, 14.263], [4.247, 6.039, 14.294], [9.914, 14.047, 14.278], [6.326, 5.674, 14.429], [3.49, 13.69, 14.423], [3.5, 2.263, 14.598], [9.157, 10.263, 14.607], [4.062, 0.178, 14.5], [9.733, 8.172, 14.518], [0.809, 3.99, 14.657], [6.451, 11.99, 14.697], [6.901, 7.128, 15.838], [4.062, 15.146, 15.844], [3.579, 4.788, 16.008], [9.213, 12.792, 16.006], [6.496, 3.286, 15.953], [3.608, 11.3, 15.914], [4.782, 7.261, 15.956], [10.42, 15.271, 15.934], [7.328, 1.292, 16.058], [4.487, 9.309, 16.091], [1.553, 5.219, 16.019], [7.205, 13.268, 15.985], [5.272, 0.926, 16.111], [2.429, 8.921, 16.15], [0.974, 1.185, 16.185], [6.632, 9.21, 16.199], [8.979, 6.982, 16.337], [6.157, 15.024, 16.346], [4.431, 2.915, 16.37], [10.072, 10.884, 16.369], [9.203, 4.126, 17.549], [6.4, 12.346, 17.693], [4.511, 5.86, 17.494], [10.151, 13.859, 17.46], [6.6, 6.074, 17.655], [3.718, 14.089, 17.592], [3.3, 1.844, 17.818], [8.926, 9.83, 17.84], [7.084, 3.99, 17.762], [4.201, 12.081, 17.676], [7.21, 16.118, 17.647], [10.025, 8.033, 17.679], [2.897, 6.72, 18.316], [8.621, 14.827, 18.407], [7.697, 1.915, 18.093], [4.878, 10.116, 18.054], [1.252, 2.25, 17.853], [6.907, 10.377, 17.812], [5.049, 3.963, 18.146], [2.19, 11.981, 18.134], [11.392, 19.714, 21.348], [10.325, 16.161, 20.076], [9.622, 10.896, 20.194], [7.273, 7.128, 19.894], [15.473, 18.781, 20.262], [14.873, 13.862, 20.028], [13.467, 10.067, 20.757], [14.296, 22.711, 20.854], [13.493, 20.998, 24.528], [12.927, 16.978, 23.997], [11.933, 13.098, 23.818], [11.156, 9.101, 24.378], [8.874, 18.99, 24.367], [8.176, 15.147, 24.088], [7.326, 11.171, 24.169], [6.6, 7.014, 24.119], [11.127, 20.046, 27.721], [10.419, 16.04, 27.721], [9.711, 12.034, 27.721], [9.003, 8.028, 27.721], [15.022, 18.043, 27.721], [14.314, 14.037, 27.721], [13.606, 10.031, 27.721], [15.731, 22.049, 27.721], [13.429, 21.048, 31.263], [12.721, 17.041, 31.263], [12.013, 13.035, 31.263], [11.304, 9.029, 31.263], [8.826, 19.044, 31.263], [8.118, 15.038, 31.263], [7.409, 11.032, 31.263], [6.701, 7.026, 31.263]]}, "structure_relaxed_by_DFT": {"cell_angstrom": [[8.498, 0.0, 0.0], [2.833, 16.025, 0.0], [0.0, 0.0, 36.763]], "elements": ["Sc", "Sc", "O", "O", "O", "O", "O", "O", "Sc", "Sc", "Sc", "Sc", "O", "O", "O", "O", "O", "O", "Sc", "Sc", "O", "O", "Sc", "Sc", "O", "O", "O", "O", "Sc", "Sc", "Sc", "Sc", "O", "O", "O", "O", "Sc", "Sc", "O", "O", "Sc", "Sc", "O", "O", "O", "O", "O", "O", "Sc", "Sc", "Sc", "Sc", "O", "O", "O", "O", "O", "O", "Sc", "Sc", "O", "O", "Sc", "Sc", "O", "O", "O", "O", "Sc", "Sc", "Sc", "Sc", "O", "O", "O", "O", "Sc", "Sc", "O", "O", "Sc", "Sc", "O", "O", "O", "O", "O", "O", "Sc", "Sc", "Sc", "Sc", "O", "O", "O", "O", "O", "O", "Sc", "Sc", "O", "O", "Sc", "Sc", "O", "O", "O", "O", "Sc", "Sc", "Sc", "Sc", "O", "O", "O", "O", "Sc", "Sc", "O", "O", "Sc", "Sc", "O", "O", "O", "O", "O", "O", "Sc", "Sc", "Sc", "Sc", "O", "O", "O", "O", "O", "O", "Sc", "Sc", "O", "O", "Sc", "Sc", "O", "O", "O", "O", "Sc", "Sc", "Sc", "Sc", "O", "O", "O", "O", "Sc", "Sc", "O", "O", "Ba", "Ba", "Ba", "Ba", "Ba", "Ba", "Ba", "Ba", "Ba", "Ba", "Ba", "Ba", "Ba", "Ba", "Ba", "Ba", "Ba", "Ba", "Ba", "Ba", "Ba", "Ba", "Ba", "Ba", "Ba", "Ba", "Ba", "Ba", "Ba", "Ba", "Ba", "Ba"], "positions_angstrom": [[1.056, 5.086, 5.617], [6.721, 13.098, 5.617], [5.356, 1.201, 5.5], [2.523, 9.213, 5.5], [4.778, 6.732, 5.508], [10.444, 14.744, 5.508], [8.932, 7.026, 5.58], [6.099, 15.039, 5.58], [4.031, 2.662, 5.794], [9.697, 10.674, 5.794], [6.845, 6.725, 5.796], [4.013, 14.737, 5.796], [0.856, 0.672, 5.874], [6.522, 8.684, 5.874], [7.66, 4.728, 5.83], [4.827, 12.741, 5.83], [2.112, 3.327, 5.669], [7.778, 11.339, 5.669], [7.277, 0.722, 5.96], [4.444, 8.734, 5.96], [4.845, 3.979, 7.0], [10.511, 11.991, 7.0], [1.596, 7.855, 7.01], [7.261, 15.867, 7.01], [2.138, 5.746, 7.156], [7.804, 13.758, 7.156], [7.808, 2.316, 7.304], [4.976, 10.328, 7.304], [4.238, 5.977, 7.326], [9.903, 13.99, 7.326], [1.361, 2.012, 7.245], [7.027, 10.024, 7.245], [3.474, 1.665, 7.42], [9.14, 9.677, 7.42], [6.303, 6.198, 7.683], [3.47, 14.211, 7.683], [6.873, 4.112, 7.621], [4.04, 12.124, 7.621], [3.655, 7.965, 7.674], [9.321, 15.977, 7.674], [4.021, 3.147, 8.888], [9.687, 11.16, 8.888], [0.818, 0.73, 8.933], [6.483, 8.743, 8.933], [9.319, 7.304, 8.915], [6.487, 15.316, 8.915], [1.894, 3.238, 8.996], [7.559, 11.25, 8.996], [1.614, 5.288, 9.134], [7.28, 13.3, 9.134], [7.296, 1.279, 9.107], [4.464, 9.291, 9.107], [8.089, 4.862, 9.195], [5.256, 12.874, 9.195], [3.776, 5.174, 9.267], [9.442, 13.186, 9.267], [6.062, 3.002, 9.269], [3.229, 11.015, 9.269], [7.292, 6.878, 9.362], [4.459, 14.89, 9.362], [6.336, 0.096, 10.507], [3.503, 8.108, 10.507], [1.61, 1.864, 10.559], [7.275, 9.876, 10.559], [3.761, 2.042, 10.587], [9.427, 10.054, 10.587], [6.078, 5.863, 10.77], [3.245, 13.876, 10.77], [7.081, 16.023, 10.808], [9.914, 8.01, 10.808], [7.076, 4.009, 10.836], [4.243, 12.021, 10.836], [8.086, 2.149, 10.91], [5.254, 10.161, 10.91], [1.897, 5.97, 11.083], [7.562, 13.982, 11.083], [4.046, 6.153, 11.085], [9.712, 14.165, 11.085], [7.829, 7.912, 11.157], [4.996, 15.924, 11.157], [6.878, 1.155, 12.317], [4.045, 9.16, 12.317], [8.09, 4.995, 12.416], [5.259, 13.007, 12.416], [1.892, 2.823, 12.408], [7.554, 10.836, 12.407], [6.074, 3.144, 12.483], [3.237, 11.154, 12.475], [6.879, 6.716, 12.57], [4.045, 14.735, 12.57], [4.04, 2.728, 12.573], [9.706, 10.734, 12.57], [3.763, 4.781, 12.666], [9.424, 12.79, 12.663], [4.846, 0.726, 12.714], [2.014, 8.732, 12.715], [4.847, 7.289, 12.735], [10.508, 15.304, 12.73], [1.617, 4.873, 12.849], [7.28, 12.884, 12.846], [4.86, 16.02, 13.979], [7.699, 7.991, 13.988], [7.295, 3.861, 14.062], [4.452, 11.873, 14.048], [7.834, 1.784, 14.049], [4.999, 9.794, 14.041], [2.163, 6.34, 14.266], [7.815, 14.358, 14.252], [1.42, 2.012, 14.287], [7.081, 10.01, 14.27], [4.24, 6.02, 14.297], [9.9, 14.037, 14.279], [6.33, 5.667, 14.381], [3.486, 13.683, 14.362], [3.501, 2.246, 14.553], [9.16, 10.243, 14.541], [4.031, 0.157, 14.501], [9.707, 8.151, 14.513], [0.827, 4.016, 14.66], [6.487, 12.018, 14.687], [6.879, 7.121, 15.808], [4.018, 15.139, 15.806], [3.643, 4.744, 15.906], [9.277, 12.743, 15.888], [6.497, 3.272, 15.902], [3.633, 11.285, 15.853], [4.762, 7.243, 15.92], [10.39, 15.262, 15.9], [7.302, 1.279, 16.047], [4.466, 9.293, 16.048], [1.622, 5.291, 16.161], [7.276, 13.331, 16.132], [5.242, 0.9, 16.101], [2.419, 8.898, 16.103], [0.94, 1.185, 16.171], [6.604, 9.193, 16.149], [8.926, 7.027, 16.247], [6.075, 15.037, 16.225], [4.433, 2.891, 16.353], [10.082, 10.868, 16.323], [9.17, 4.068, 17.489], [6.343, 12.239, 17.624], [4.515, 5.831, 17.465], [10.143, 13.795, 17.423], [6.627, 6.014, 17.551], [3.72, 14.017, 17.465], [3.238, 1.87, 17.726], [8.88, 9.87, 17.702], [7.08, 3.955, 17.743], [4.188, 12.045, 17.667], [7.076, 16.092, 17.599], [9.953, 8.055, 17.64], [2.58, 6.371, 17.877], [8.266, 14.458, 17.885], [7.603, 1.873, 18.041], [4.784, 10.014, 17.966], [1.213, 2.212, 17.898], [6.864, 10.279, 17.819], [5.032, 3.931, 18.099], [2.173, 11.916, 18.055], [11.317, 19.481, 21.537], [10.187, 16.137, 20.006], [9.59, 10.929, 20.141], [7.186, 6.97, 19.903], [15.548, 18.653, 20.203], [14.937, 13.693, 19.969], [13.098, 9.588, 20.5], [13.959, 22.174, 20.501], [13.456, 20.802, 24.352], [12.959, 16.702, 23.776], [11.946, 12.769, 23.675], [11.083, 8.763, 24.1], [8.725, 18.764, 24.212], [8.316, 14.815, 23.866], [7.258, 10.849, 23.856], [6.594, 6.748, 23.982], [11.084, 19.851, 27.542], [10.375, 15.845, 27.542], [9.667, 11.839, 27.542], [8.959, 7.833, 27.542], [14.978, 17.848, 27.542], [14.27, 13.842, 27.542], [13.562, 9.836, 27.542], [15.687, 21.854, 27.542], [13.385, 20.852, 31.084], [12.677, 16.846, 31.084], [11.969, 12.84, 31.084], [11.26, 8.834, 31.084], [8.782, 18.85, 31.084], [8.074, 14.843, 31.084], [7.366, 10.837, 31.084], [6.657, 6.831, 31.084]]}, "work_of_adhesion_is_capped": "The calculated work to part is larger than the metal's own work of cohesion, so the work of adhesion is the latter. The work to part is the interface's, and a margin of under about 0.1 J/m² doesn't settle which would break first.", "notes_on_the_results": {"warnings": ["The first layer's atoms have moved sideways against one another by 1.0 Å in rms, so that layer has turned or rearranged under the rest of the film, and the results are for that structure. In PET-MAD this placing takes 0.82 J/m² to part, against a median of 0.81 for all 16."]}, "run_times": ["search of a film's placings with PET-MAD (192 atoms): 404 s on 16 vCPUs (AMD EPYC).", "r²SCAN+rVV10 relaxation of a slab, 5 runs (32 to 192 atoms): 29 to 3,298 s each on 16 vCPUs (AMD EPYC, Intel Xeon).", "r²SCAN+rVV10 levels of a slab (192 atoms): 304 s on 16 vCPUs (Intel Xeon)."]}